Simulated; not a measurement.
{"material": "amorphous Ti₀.₉Zr₀.₁O₂ on GaN", "family": "amorphous insulators on GaN and silicon carbide", "design": {"channel": "GaN", "host": "Ti", "guest": "Zr", "share": 0.1, "nitrogen": 0}, "what": "one periodic stack of amorphous Ti₀.₉Zr₀.₁O₂ and GaN(0001), with two interfaces", "formula": "Ga120Ti33Zr4H18N120O83", "method": "Quenched from the melt with the learned potential PET-MAD, and partly relaxed in r²SCAN with the channel's inner planes held. The barriers use this stack's line-up, HSE06 edges for the channel, and dielectric-dependent PBE0 edges for the vibrating glass. The channel is two mirrored halves, whose backs are capped with hydrogen and face each other across a gap.", "check_against_measurements": {"summary": "Barriers for holes were compared with 18 photoemission values from three groups, mostly of simple oxides on GaN. A change of insulator within one group's values was 0.63 eV off, against 1.03 eV for predicting no change, but among the metal oxides alone it was hardly better than predicting no change. Barriers for electrons failed the same check (1.6 eV off, no better than no change), and oxynitrides, the interface's own dipole and the other properties are unchecked.", "properties": {"barrier for holes": {"bar": "missed, with an error in a change of 0.63 eV, where 0.5 was allowed and predicting no change gives 1.03", "least_change_taken_as_resolved": "0.65 eV"}}, "failed": {"barrier for electrons": "an error in a change of 1.63 eV, against a bar of 0.50 and 1.60 for predicting no change"}}, "known_limit": "Against 12 measured cases on GaN and SiC, ten of this method's conduction edges were within about 0.8 eV, as often high as low. MgO's was about 3 eV too low, and that of an oxide of Al and Ti 1.5 eV too high. So a change in the barrier for electrons between insulators was no better than predicting none.", "caveats": ["By our own rule, a cell is partly crystallised if its cations' strongest Bragg peak is over half a perfect crystal's. Glassy ones have 0.15 to 0.4 of it, and some lie between.", "The hybrid's gaps of these glasses can miss those of real films by about 2 eV either way. Silica's is 9.9 eV against a measured 8.9 (Afanas'ev and Stesmans, 2000), and MgO's barriers on GaN are 2.3 eV for holes and 0.1 for electrons, against a measured 1.2 and 2.8 (Supardan and colleagues, 2019)."], "against_photoemission": "This very pair wasn't compared. In the check's TiO₂ on GaN, the insulator's conduction edge over the channel's valence edge is 0.53 eV above one group's measured value, and the barrier for holes is 0.34 eV above one group's measured value. This design may miss by another amount.", "quench_ps": 13.8, "partly_crystallised": false, "strongest_bragg_peak_of_the_cations": 0.265, "barriers_ev": {"electrons": 0.428, "holes": 1.254}, "r2scan_gap_at_one_k_point_ev": 2.164, "largest_force_left_ev_angstrom": 0.035, "structure_from_learned_potential": {"lattice_angstrom": [[9.567, 5.524, 0.0], [-9.567, 5.524, 0.0], [0.0, 0.0, 45.981]], "sites_fractional": [["Ga", 0.9974, 0.5012, 0.6102], ["Ga", 0.1666, 0.8351, 0.6081], ["Ga", 0.0001, 0.003, 0.6111], ["Ga", 0.1653, 0.335, 0.6094], ["Ga", 0.3362, 0.6688, 0.6093], ["Ga", 0.331, 0.1675, 0.6093], ["Ga", 0.4967, 0.5011, 0.611], ["Ga", 0.6647, 0.8376, 0.6124], ["Ga", 0.5024, 0.0051, 0.6089], ["Ga", 0.6646, 0.3359, 0.6101], ["Ga", 0.8299, 0.6714, 0.6115], ["Ga", 0.8322, 0.1703, 0.608], ["N", 0.1669, 0.6676, 0.5967], ["N", 0.3348, 0.0029, 0.5958], ["N", 0.1647, 0.1668, 0.596], ["N", 0.3311, 0.4994, 0.5959], ["N", 0.5017, 0.8378, 0.5958], ["N", 0.4968, 0.3342, 0.5957], ["N", 0.6616, 0.6697, 0.5972], ["N", 0.8335, 0.0012, 0.5966], ["N", 0.6678, 0.1724, 0.5952], ["N", 0.8313, 0.505, 0.5971], ["N", 0.9986, 0.8361, 0.5963], ["N", 0.9992, 0.3369, 0.5954], ["Ga", 0.1669, 0.6663, 0.5538], ["Ga", 0.3341, 0.0009, 0.5534], ["Ga", 0.1661, 0.1663, 0.5537], ["Ga", 0.3335, 0.4996, 0.5538], ["Ga", 0.5011, 0.834, 0.5538], ["Ga", 0.4996, 0.3336, 0.5538], ["Ga", 0.6657, 0.6672, 0.5546], ["Ga", 0.8332, 0.9993, 0.5541], ["Ga", 0.6668, 0.1677, 0.5533], ["Ga", 0.8328, 0.5009, 0.5543], ["Ga", 0.9991, 0.8337, 0.5539], ["Ga", 0.0001, 0.334, 0.5534], ["N", 0.0, 0.5, 0.5398], ["N", 0.1667, 0.8333, 0.5398], ["N", 0.0, 0.0, 0.5398], ["N", 0.1667, 0.3333, 0.5398], ["N", 0.3333, 0.6667, 0.5398], ["N", 0.3333, 0.1667, 0.5398], ["N", 0.5, 0.5, 0.5398], ["N", 0.6667, 0.8333, 0.5398], ["N", 0.5, 0.0, 0.5398], ["N", 0.6667, 0.3333, 0.5398], ["N", 0.8333, 0.6667, 0.5398], ["N", 0.8333, 0.1667, 0.5398], ["Ga", 0.0, 0.5, 0.4972], ["Ga", 0.1667, 0.8333, 0.4972], ["Ga", 0.0, 0.0, 0.4972], ["Ga", 0.1667, 0.3333, 0.4972], ["Ga", 0.3333, 0.6667, 0.4972], ["Ga", 0.3333, 0.1667, 0.4972], ["Ga", 0.5, 0.5, 0.4972], ["Ga", 0.6667, 0.8333, 0.4972], ["Ga", 0.5, 0.0, 0.4972], ["Ga", 0.6667, 0.3333, 0.4972], ["Ga", 0.8333, 0.6667, 0.4972], ["Ga", 0.8333, 0.1667, 0.4972], ["N", 0.1667, 0.6667, 0.4833], ["N", 0.3333, 1.0, 0.4833], ["N", 0.1667, 0.1667, 0.4833], ["N", 0.3333, 0.5, 0.4833], ["N", 0.5, 0.8333, 0.4833], ["N", 0.5, 0.3333, 0.4833], ["N", 0.6667, 0.6667, 0.4833], ["N", 0.8333, 1.0, 0.4833], ["N", 0.6667, 0.1667, 0.4833], ["N", 0.8333, 0.5, 0.4833], ["N", 0.0, 0.8333, 0.4833], ["N", 1.0, 0.3333, 0.4833], ["Ga", 0.1667, 0.6667, 0.4408], ["Ga", 0.3333, 1.0, 0.4408], ["Ga", 0.1667, 0.1667, 0.4408], ["Ga", 0.3333, 0.5, 0.4408], ["Ga", 0.5, 0.8333, 0.4408], ["Ga", 0.5, 0.3333, 0.4408], ["Ga", 0.6667, 0.6667, 0.4408], ["Ga", 0.8333, 1.0, 0.4408], ["Ga", 0.6667, 0.1667, 0.4408], ["Ga", 0.8333, 0.5, 0.4408], ["Ga", 0.0, 0.8333, 0.4408], ["Ga", 1.0, 0.3333, 0.4408], ["N", 0.0, 0.5, 0.4268], ["N", 0.1667, 0.8333, 0.4268], ["N", 0.0, 0.0, 0.4268], ["N", 0.1667, 0.3333, 0.4268], ["N", 0.3333, 0.6667, 0.4268], ["N", 0.3333, 0.1667, 0.4268], ["N", 0.5, 0.5, 0.4268], ["N", 0.6667, 0.8333, 0.4268], ["N", 0.5, 0.0, 0.4268], ["N", 0.6667, 0.3333, 0.4268], ["N", 0.8333, 0.6667, 0.4268], ["N", 0.8333, 0.1667, 0.4268], ["Ga", 0.0, 0.5, 0.3843], ["Ga", 0.1667, 0.8333, 0.3843], ["Ga", 0.0, 0.0, 0.3843], ["Ga", 0.1667, 0.3333, 0.3843], ["Ga", 0.3333, 0.6667, 0.3843], ["Ga", 0.3333, 0.1667, 0.3843], ["Ga", 0.5, 0.5, 0.3843], ["Ga", 0.6667, 0.8333, 0.3843], ["Ga", 0.5, 0.0, 0.3843], ["Ga", 0.6667, 0.3333, 0.3843], ["Ga", 0.8333, 0.6667, 0.3843], ["Ga", 0.8333, 0.1667, 0.3843], ["N", 0.1667, 0.6667, 0.3703], ["N", 0.3333, 1.0, 0.3703], ["N", 0.1667, 0.1667, 0.3703], ["N", 0.3333, 0.5, 0.3703], ["N", 0.5, 0.8333, 0.3703], ["N", 0.5, 0.3333, 0.3703], ["N", 0.6667, 0.6667, 0.3703], ["N", 0.8333, 1.0, 0.3703], ["N", 0.6667, 0.1667, 0.3703], ["N", 0.8333, 0.5, 0.3703], ["N", 0.0, 0.8333, 0.3703], ["N", 1.0, 0.3333, 0.3703], ["H", 0.3333, 1.0, 0.3482], ["H", 0.1667, 0.1667, 0.3482], ["H", 0.3333, 0.5, 0.3482], ["H", 0.5, 0.8333, 0.3482], ["H", 0.6667, 0.6667, 0.3482], ["H", 0.6667, 0.1667, 0.3482], ["H", 0.8333, 0.5, 0.3482], ["H", 0.0, 0.8333, 0.3482], ["H", 1.0, 0.3333, 0.3482], ["Ga", 0.0001, 0.4997, 0.0011], ["Ga", 0.1654, 0.8313, 0.0017], ["Ga", 0.0088, 0.0013, 0.9999], ["Ga", 0.1668, 0.3345, 0.9986], ["Ga", 0.3315, 0.6656, 0.0015], ["Ga", 0.337, 0.1659, 0.0005], ["Ga", 0.4976, 0.5005, 0.9999], ["Ga", 0.6681, 0.8365, 0.0004], ["Ga", 0.4973, 0.995, 0.0016], ["Ga", 0.6664, 0.3294, 0.0003], ["Ga", 0.8307, 0.6615, 0.9994], ["Ga", 0.8363, 0.1646, 0.0006], ["N", 0.1642, 0.6643, 0.0153], ["N", 0.3326, 0.9991, 0.0153], ["N", 0.1721, 0.1715, 0.0138], ["N", 0.3307, 0.4988, 0.0143], ["N", 0.5001, 0.8312, 0.0151], ["N", 0.5028, 0.3355, 0.0136], ["N", 0.6661, 0.6673, 0.0129], ["N", 0.8403, 0.9993, 0.014], ["N", 0.6672, 0.1628, 0.0138], ["N", 0.8306, 0.4959, 0.0147], ["N", 0.9962, 0.8288, 0.0137], ["N", 0.0018, 0.3336, 0.014], ["Ga", 0.1663, 0.6662, 0.057], ["Ga", 0.3332, 0.0001, 0.057], ["Ga", 0.1676, 0.1679, 0.0562], ["Ga", 0.3325, 0.4994, 0.0564], ["Ga", 0.5, 0.8329, 0.0569], ["Ga", 0.5005, 0.3338, 0.0562], ["Ga", 0.6667, 0.6668, 0.0559], ["Ga", 0.8347, 0.9999, 0.0563], ["Ga", 0.6671, 0.1664, 0.0564], ["Ga", 0.8331, 0.4996, 0.0566], ["Ga", 0.9991, 0.8326, 0.0562], ["Ga", 0.001, 0.3337, 0.0563], ["N", 0.0, 0.5, 0.0704], ["N", 0.1667, 0.8333, 0.0704], ["N", 0.0, 0.0, 0.0704], ["N", 0.1667, 0.3333, 0.0704], ["N", 0.3333, 0.6667, 0.0704], ["N", 0.3333, 0.1667, 0.0704], ["N", 0.5, 0.5, 0.0704], ["N", 0.6667, 0.8333, 0.0704], ["N", 0.5, 0.0, 0.0704], ["N", 0.6667, 0.3333, 0.0704], ["N", 0.8333, 0.6667, 0.0704], ["N", 0.8333, 0.1667, 0.0704], ["Ga", 0.0, 0.5, 0.113], ["Ga", 0.1667, 0.8333, 0.113], ["Ga", 0.0, 0.0, 0.113], ["Ga", 0.1667, 0.3333, 0.113], ["Ga", 0.3333, 0.6667, 0.113], ["Ga", 0.3333, 0.1667, 0.113], ["Ga", 0.5, 0.5, 0.113], ["Ga", 0.6667, 0.8333, 0.113], ["Ga", 0.5, 0.0, 0.113], ["Ga", 0.6667, 0.3333, 0.113], ["Ga", 0.8333, 0.6667, 0.113], ["Ga", 0.8333, 0.1667, 0.113], ["N", 0.1667, 0.6667, 0.1269], ["N", 0.3333, 1.0, 0.1269], ["N", 0.1667, 0.1667, 0.1269], ["N", 0.3333, 0.5, 0.1269], ["N", 0.5, 0.8333, 0.1269], ["N", 0.5, 0.3333, 0.1269], ["N", 0.6667, 0.6667, 0.1269], ["N", 0.8333, 1.0, 0.1269], ["N", 0.6667, 0.1667, 0.1269], ["N", 0.8333, 0.5, 0.1269], ["N", 0.0, 0.8333, 0.1269], ["N", 1.0, 0.3333, 0.1269], ["Ga", 0.1667, 0.6667, 0.1695], ["Ga", 0.3333, 1.0, 0.1695], ["Ga", 0.1667, 0.1667, 0.1695], ["Ga", 0.3333, 0.5, 0.1695], ["Ga", 0.5, 0.8333, 0.1695], ["Ga", 0.5, 0.3333, 0.1695], ["Ga", 0.6667, 0.6667, 0.1695], ["Ga", 0.8333, 1.0, 0.1695], ["Ga", 0.6667, 0.1667, 0.1695], ["Ga", 0.8333, 0.5, 0.1695], ["Ga", 0.0, 0.8333, 0.1695], ["Ga", 1.0, 0.3333, 0.1695], ["N", 0.0, 0.5, 0.1834], ["N", 0.1667, 0.8333, 0.1834], ["N", 0.0, 0.0, 0.1834], ["N", 0.1667, 0.3333, 0.1834], ["N", 0.3333, 0.6667, 0.1834], ["N", 0.3333, 0.1667, 0.1834], ["N", 0.5, 0.5, 0.1834], ["N", 0.6667, 0.8333, 0.1834], ["N", 0.5, 0.0, 0.1834], ["N", 0.6667, 0.3333, 0.1834], ["N", 0.8333, 0.6667, 0.1834], ["N", 0.8333, 0.1667, 0.1834], ["Ga", 0.0, 0.5, 0.2259], ["Ga", 0.1667, 0.8333, 0.2259], ["Ga", 0.0, 0.0, 0.2259], ["Ga", 0.1667, 0.3333, 0.2259], ["Ga", 0.3333, 0.6667, 0.2259], ["Ga", 0.3333, 0.1667, 0.2259], ["Ga", 0.5, 0.5, 0.2259], ["Ga", 0.6667, 0.8333, 0.2259], ["Ga", 0.5, 0.0, 0.2259], ["Ga", 0.6667, 0.3333, 0.2259], ["Ga", 0.8333, 0.6667, 0.2259], ["Ga", 0.8333, 0.1667, 0.2259], ["N", 0.1667, 0.6667, 0.2399], ["N", 0.3333, 1.0, 0.2399], ["N", 0.1667, 0.1667, 0.2399], ["N", 0.3333, 0.5, 0.2399], ["N", 0.5, 0.8333, 0.2399], ["N", 0.5, 0.3333, 0.2399], ["N", 0.6667, 0.6667, 0.2399], ["N", 0.8333, 1.0, 0.2399], ["N", 0.6667, 0.1667, 0.2399], ["N", 0.8333, 0.5, 0.2399], ["N", 0.0, 0.8333, 0.2399], ["N", 1.0, 0.3333, 0.2399], ["H", 0.3333, 1.0, 0.262], ["H", 0.1667, 0.1667, 0.262], ["H", 0.3333, 0.5, 0.262], ["H", 0.5, 0.8333, 0.262], ["H", 0.6667, 0.6667, 0.262], ["H", 0.6667, 0.1667, 0.262], ["H", 0.8333, 0.5, 0.262], ["H", 0.0, 0.8333, 0.262], ["H", 1.0, 0.3333, 0.262], ["Ti", 0.1275, 0.6813, 0.769], ["Ti", 0.4077, 0.6654, 0.8883], ["Ti", 0.0722, 0.5296, 0.8979], ["O", 0.0805, 0.018, 0.9626], ["O", 0.8498, 0.0436, 0.9087], ["Ti", 0.3744, 0.7074, 0.6841], ["O", 0.3352, 0.8001, 0.7534], ["O", 0.7295, 0.286, 0.8606], ["Ti", 0.5127, 0.9304, 0.7695], ["O", 0.5513, 0.2554, 0.9027], ["O", 0.535, 0.0191, 0.6484], ["O", 0.3034, 0.0141, 0.6996], ["O", 0.1874, 0.7326, 0.9079], ["O", 0.3003, 0.4621, 0.7669], ["O", 0.1094, 0.2342, 0.7959], ["O", 0.469, 0.8077, 0.9137], ["O", 0.8502, 0.0351, 0.6964], ["O", 0.831, 0.164, 0.6487], ["O", 0.3964, 0.307, 0.8558], ["O", 0.544, 0.7671, 0.7591], ["O", 0.6844, 0.5179, 0.8757], ["Zr", 0.8521, 0.1564, 0.7319], ["O", 0.4588, 0.4991, 0.961], ["O", 0.3947, 0.0242, 0.8622], ["O", 0.0631, 0.2122, 0.7418], ["O", 0.9819, 0.3464, 0.9102], ["O", 0.0196, 0.8658, 0.6956], ["O", 0.1202, 0.7926, 0.7372], ["O", 0.6999, 0.0287, 0.7599], ["O", 0.7006, 0.172, 0.7073], ["O", 0.6241, 0.0807, 0.9141], ["Ti", 0.4877, 0.323, 0.6661], ["Ti", 0.2843, 0.9628, 0.7363], ["O", 0.3219, 0.6829, 0.9622], ["Zr", 0.2139, 0.2429, 0.8336], ["O", 0.0541, 0.1188, 0.8573], ["Ti", 0.3146, 0.818, 0.9425], ["Ti", 0.5227, 0.8315, 0.8318], ["O", 0.1329, 0.3084, 0.6487], ["Ti", 0.9763, 0.0043, 0.8872], ["O", 0.0344, 0.5234, 0.8599], ["Ti", 0.6926, 0.6959, 0.8796], ["O", 0.2171, 0.0643, 0.7533], ["O", 0.1749, 0.862, 0.6478], ["Ti", 0.3331, 0.438, 0.9334], ["O", 0.9139, 0.3174, 0.7592], ["Ti", 0.9308, 0.7073, 0.7224], ["O", 0.6722, 0.885, 0.9622], ["O", 0.3699, 0.1621, 0.961], ["O", 0.3191, 0.1621, 0.651], ["Ti", 0.6667, 0.9197, 0.9257], ["O", 0.0982, 0.1504, 0.9153], ["O", 0.9091, 0.9496, 0.7674], ["Ti", 0.0842, 0.101, 0.7674], ["Ti", 0.8254, 0.4694, 0.8612], ["Ti", 0.9837, 0.2148, 0.932], ["O", 0.1493, 0.8498, 0.8503], ["Ti", 0.0218, 0.5038, 0.6868], ["O", 0.3452, 0.2906, 0.918], ["Ti", 0.1729, 0.9846, 0.6702], ["O", 0.7805, 0.7287, 0.7176], ["O", 0.4859, 0.4686, 0.6506], ["O", 0.8952, 0.5258, 0.9041], ["O", 0.2341, 0.4355, 0.8414], ["O", 0.3272, 0.7219, 0.8598], ["Ti", 0.5878, 0.1143, 0.8759], ["Ti", 0.0979, 0.3877, 0.7688], ["Ti", 0.2199, 0.5791, 0.8298], ["O", 0.4815, 0.9869, 0.9613], ["O", 0.4752, 0.0684, 0.751], ["Ti", 0.3584, 0.6191, 0.7475], ["O", 0.4657, 0.9533, 0.8073], ["O", 0.3813, 0.6706, 0.6473], ["O", 0.5578, 0.7146, 0.8588], ["O", 0.899, 0.5486, 0.7051], ["O", 0.6691, 0.3136, 0.9586], ["Ti", 0.2875, 0.9566, 0.8238], ["O", 0.667, 0.3799, 0.7655], ["O", 0.9288, 0.6271, 0.7642], ["O", 0.5184, 0.8807, 0.697], ["O", 0.8609, 0.8333, 0.8688], ["O", 0.2512, 0.0912, 0.8145], ["O", 0.098, 0.5216, 0.7974], ["O", 0.1865, 0.833, 0.9626], ["O", 0.9746, 0.4956, 0.9613], ["Zr", 0.6063, 0.255, 0.7311], ["O", 0.9854, 0.4924, 0.6497], ["Ti", 0.5165, 0.1473, 0.9376], ["O", 0.4758, 0.5355, 0.8998], ["Ti", 0.2289, 0.8923, 0.8855], ["O", 0.0126, 0.0198, 0.6536], ["O", 0.8075, 0.6159, 0.9602], ["Ti", 0.2056, 0.0805, 0.9341], ["O", 0.1862, 0.8085, 0.7972], ["O", 0.3409, 0.0077, 0.919], ["O", 0.5131, 0.3204, 0.706], ["O", 0.38, 0.6838, 0.8094], ["O", 0.1534, 0.5479, 0.7446], ["Ti", 0.6495, 0.0129, 0.6735], ["Ti", 0.9835, 0.1943, 0.6689], ["O", 0.3906, 0.5924, 0.7106], ["Zr", 0.8298, 0.8404, 0.6784], ["O", 0.6872, 0.8758, 0.6529], ["Ti", 0.4878, 0.3728, 0.8882], ["O", 0.6922, 0.7747, 0.9133], ["O", 0.8226, 0.7108, 0.6497], ["O", 0.2476, 0.5275, 0.9076], ["O", 0.709, 0.6598, 0.7857], ["O", 0.1048, 0.9444, 0.9016], ["O", 0.1652, 0.337, 0.9572], ["O", 0.8159, 0.5171, 0.8238], ["O", 0.6093, 0.9833, 0.8584], ["O", 0.988, 0.3203, 0.6971], ["Ti", 0.83, 0.4851, 0.943], ["O", 0.1928, 0.658, 0.6895], ["Ti", 0.7184, 0.8224, 0.7758], ["Ti", 0.7721, 0.536, 0.7865], ["O", 0.6738, 0.8728, 0.8096], ["O", 0.6301, 0.3199, 0.6494], ["O", 0.8673, 0.1714, 0.9616]]}, "structure_after_r2scan": {"lattice_angstrom": [[9.567, 5.524, 0.0], [-9.567, 5.524, 0.0], [0.0, 0.0, 45.981]], "sites_fractional": [["Ga", 0.999, 0.4991, 0.6101], ["Ga", 0.1684, 0.8329, 0.6076], ["Ga", 0.0023, 0.0005, 0.6108], ["Ga", 0.1665, 0.3323, 0.6093], ["Ga", 0.3376, 0.6662, 0.6095], ["Ga", 0.3329, 0.1655, 0.6094], ["Ga", 0.4982, 0.4977, 0.6116], ["Ga", 0.6666, 0.8353, 0.6125], ["Ga", 0.5044, 0.0031, 0.6095], ["Ga", 0.6663, 0.3334, 0.6096], ["Ga", 0.8313, 0.6687, 0.6108], ["Ga", 0.834, 0.1677, 0.6083], ["N", 0.1685, 0.6651, 0.5966], ["N", 0.3373, 0.0014, 0.5958], ["N", 0.1668, 0.1648, 0.5959], ["N", 0.3331, 0.4973, 0.5962], ["N", 0.5032, 0.8358, 0.5962], ["N", 0.4985, 0.3322, 0.5957], ["N", 0.6623, 0.6671, 0.5973], ["N", 0.8353, 0.999, 0.5967], ["N", 0.6696, 0.1696, 0.5953], ["N", 0.8331, 0.5026, 0.5969], ["N", 0.0005, 0.8341, 0.5961], ["N", 0.0005, 0.3344, 0.5955], ["Ga", 0.167, 0.666, 0.5538], ["Ga", 0.3347, 0.001, 0.5535], ["Ga", 0.1665, 0.1661, 0.5537], ["Ga", 0.3338, 0.4993, 0.5539], ["Ga", 0.5013, 0.8339, 0.554], ["Ga", 0.4997, 0.3336, 0.5538], ["Ga", 0.6654, 0.6668, 0.5546], ["Ga", 0.8334, 0.999, 0.5541], ["Ga", 0.667, 0.1673, 0.5533], ["Ga", 0.8331, 0.5006, 0.5541], ["Ga", 0.9993, 0.8336, 0.5538], ["Ga", 0.0002, 0.3336, 0.5535], ["N", 0.0, 0.5, 0.5398], ["N", 0.1667, 0.8333, 0.5398], ["N", 0.0, 0.0, 0.5398], ["N", 0.1667, 0.3333, 0.5398], ["N", 0.3333, 0.6667, 0.5398], ["N", 0.3333, 0.1667, 0.5398], ["N", 0.5, 0.5, 0.5398], ["N", 0.6667, 0.8333, 0.5398], ["N", 0.5, 0.0, 0.5398], ["N", 0.6667, 0.3333, 0.5398], ["N", 0.8333, 0.6667, 0.5398], ["N", 0.8333, 0.1667, 0.5398], ["Ga", 0.0, 0.5, 0.4972], ["Ga", 0.1667, 0.8333, 0.4972], ["Ga", 0.0, 0.0, 0.4972], ["Ga", 0.1667, 0.3333, 0.4972], ["Ga", 0.3333, 0.6667, 0.4972], ["Ga", 0.3333, 0.1667, 0.4972], ["Ga", 0.5, 0.5, 0.4972], ["Ga", 0.6667, 0.8333, 0.4972], ["Ga", 0.5, 0.0, 0.4972], ["Ga", 0.6667, 0.3333, 0.4972], ["Ga", 0.8333, 0.6667, 0.4972], ["Ga", 0.8333, 0.1667, 0.4972], ["N", 0.1667, 0.6667, 0.4833], ["N", 0.3333, 1.0, 0.4833], ["N", 0.1667, 0.1667, 0.4833], ["N", 0.3333, 0.5, 0.4833], ["N", 0.5, 0.8333, 0.4833], ["N", 0.5, 0.3333, 0.4833], ["N", 0.6667, 0.6667, 0.4833], ["N", 0.8333, 1.0, 0.4833], ["N", 0.6667, 0.1667, 0.4833], ["N", 0.8333, 0.5, 0.4833], ["N", 0.0, 0.8333, 0.4833], ["N", 1.0, 0.3333, 0.4833], ["Ga", 0.1667, 0.6667, 0.4408], ["Ga", 0.3333, 1.0, 0.4408], ["Ga", 0.1667, 0.1667, 0.4408], ["Ga", 0.3333, 0.5, 0.4408], ["Ga", 0.5, 0.8333, 0.4408], ["Ga", 0.5, 0.3333, 0.4408], ["Ga", 0.6667, 0.6667, 0.4408], ["Ga", 0.8333, 1.0, 0.4408], ["Ga", 0.6667, 0.1667, 0.4408], ["Ga", 0.8333, 0.5, 0.4408], ["Ga", 0.0, 0.8333, 0.4408], ["Ga", 1.0, 0.3333, 0.4408], ["N", 0.0, 0.5, 0.4268], ["N", 0.1667, 0.8333, 0.4268], ["N", 0.0, 0.0, 0.4268], ["N", 0.1667, 0.3333, 0.4268], ["N", 0.3333, 0.6667, 0.4268], ["N", 0.3333, 0.1667, 0.4268], ["N", 0.5, 0.5, 0.4268], ["N", 0.6667, 0.8333, 0.4268], ["N", 0.5, 0.0, 0.4268], ["N", 0.6667, 0.3333, 0.4268], ["N", 0.8333, 0.6667, 0.4268], ["N", 0.8333, 0.1667, 0.4268], ["Ga", 0.0, 0.5, 0.3843], ["Ga", 0.1667, 0.8333, 0.3843], ["Ga", 0.0, 0.0, 0.3843], ["Ga", 0.1667, 0.3333, 0.3843], ["Ga", 0.3333, 0.6667, 0.3843], ["Ga", 0.3333, 0.1667, 0.3843], ["Ga", 0.5, 0.5, 0.3843], ["Ga", 0.6667, 0.8333, 0.3843], ["Ga", 0.5, 0.0, 0.3843], ["Ga", 0.6667, 0.3333, 0.3843], ["Ga", 0.8333, 0.6667, 0.3843], ["Ga", 0.8333, 0.1667, 0.3843], ["N", 0.1667, 0.6667, 0.3703], ["N", 0.3333, 1.0, 0.3703], ["N", 0.1667, 0.1667, 0.3703], ["N", 0.3333, 0.5, 0.3703], ["N", 0.5, 0.8333, 0.3703], ["N", 0.5, 0.3333, 0.3703], ["N", 0.6667, 0.6667, 0.3703], ["N", 0.8333, 1.0, 0.3703], ["N", 0.6667, 0.1667, 0.3703], ["N", 0.8333, 0.5, 0.3703], ["N", 0.0, 0.8333, 0.3703], ["N", 1.0, 0.3333, 0.3703], ["H", 0.3333, 1.0, 0.3482], ["H", 0.1667, 0.1667, 0.3482], ["H", 0.3333, 0.5, 0.3482], ["H", 0.5, 0.8333, 0.3482], ["H", 0.6667, 0.6667, 0.3482], ["H", 0.6667, 0.1667, 0.3482], ["H", 0.8333, 0.5, 0.3482], ["H", 0.0, 0.8333, 0.3482], ["H", 1.0, 0.3333, 0.3482], ["Ga", 0.9995, 0.5003, 0.0008], ["Ga", 0.1649, 0.8331, 0.0015], ["Ga", 0.0065, 0.0018, 0.9997], ["Ga", 0.1659, 0.3341, 0.9985], ["Ga", 0.3304, 0.6671, 0.0018], ["Ga", 0.3359, 0.1661, 0.001], ["Ga", 0.4961, 0.5016, 0.9994], ["Ga", 0.667, 0.8374, 0.9999], ["Ga", 0.4971, 0.9966, 0.0015], ["Ga", 0.6653, 0.3306, 0.0004], ["Ga", 0.8299, 0.6631, 0.999], ["Ga", 0.8351, 0.1656, 0.0003], ["N", 0.1626, 0.6657, 0.0151], ["N", 0.3328, 0.9998, 0.0155], ["N", 0.1709, 0.171, 0.0138], ["N", 0.3295, 0.4994, 0.0141], ["N", 0.4998, 0.8326, 0.0149], ["N", 0.5018, 0.3369, 0.0135], ["N", 0.665, 0.6678, 0.0125], ["N", 0.8384, 0.0002, 0.0137], ["N", 0.6666, 0.1645, 0.0137], ["N", 0.8304, 0.4974, 0.0143], ["N", 0.9954, 0.8302, 0.0135], ["N", 0.0013, 0.3342, 0.0138], ["Ga", 0.1659, 0.6664, 0.0569], ["Ga", 0.3333, 0.0, 0.0571], ["Ga", 0.1673, 0.1678, 0.0562], ["Ga", 0.3323, 0.4993, 0.0563], ["Ga", 0.5001, 0.8333, 0.0569], ["Ga", 0.5004, 0.3342, 0.0562], ["Ga", 0.6666, 0.6669, 0.0557], ["Ga", 0.8344, 1.0, 0.0562], ["Ga", 0.6669, 0.1665, 0.0564], ["Ga", 0.8331, 0.4999, 0.0564], ["Ga", 0.9989, 0.8328, 0.0562], ["Ga", 0.0009, 0.3338, 0.0562], ["N", 0.0, 0.5, 0.0704], ["N", 0.1667, 0.8333, 0.0704], ["N", 0.0, 0.0, 0.0704], ["N", 0.1667, 0.3333, 0.0704], ["N", 0.3333, 0.6667, 0.0704], ["N", 0.3333, 0.1667, 0.0704], ["N", 0.5, 0.5, 0.0704], ["N", 0.6667, 0.8333, 0.0704], ["N", 0.5, 0.0, 0.0704], ["N", 0.6667, 0.3333, 0.0704], ["N", 0.8333, 0.6667, 0.0704], ["N", 0.8333, 0.1667, 0.0704], ["Ga", 0.0, 0.5, 0.113], ["Ga", 0.1667, 0.8333, 0.113], ["Ga", 0.0, 0.0, 0.113], ["Ga", 0.1667, 0.3333, 0.113], ["Ga", 0.3333, 0.6667, 0.113], ["Ga", 0.3333, 0.1667, 0.113], ["Ga", 0.5, 0.5, 0.113], ["Ga", 0.6667, 0.8333, 0.113], ["Ga", 0.5, 0.0, 0.113], ["Ga", 0.6667, 0.3333, 0.113], ["Ga", 0.8333, 0.6667, 0.113], ["Ga", 0.8333, 0.1667, 0.113], ["N", 0.1667, 0.6667, 0.1269], ["N", 0.3333, 1.0, 0.1269], ["N", 0.1667, 0.1667, 0.1269], ["N", 0.3333, 0.5, 0.1269], ["N", 0.5, 0.8333, 0.1269], ["N", 0.5, 0.3333, 0.1269], ["N", 0.6667, 0.6667, 0.1269], ["N", 0.8333, 1.0, 0.1269], ["N", 0.6667, 0.1667, 0.1269], ["N", 0.8333, 0.5, 0.1269], ["N", 0.0, 0.8333, 0.1269], ["N", 1.0, 0.3333, 0.1269], ["Ga", 0.1667, 0.6667, 0.1695], ["Ga", 0.3333, 1.0, 0.1695], ["Ga", 0.1667, 0.1667, 0.1695], ["Ga", 0.3333, 0.5, 0.1695], ["Ga", 0.5, 0.8333, 0.1695], ["Ga", 0.5, 0.3333, 0.1695], ["Ga", 0.6667, 0.6667, 0.1695], ["Ga", 0.8333, 1.0, 0.1695], ["Ga", 0.6667, 0.1667, 0.1695], ["Ga", 0.8333, 0.5, 0.1695], ["Ga", 0.0, 0.8333, 0.1695], ["Ga", 1.0, 0.3333, 0.1695], ["N", 0.0, 0.5, 0.1834], ["N", 0.1667, 0.8333, 0.1834], ["N", 0.0, 0.0, 0.1834], ["N", 0.1667, 0.3333, 0.1834], ["N", 0.3333, 0.6667, 0.1834], ["N", 0.3333, 0.1667, 0.1834], ["N", 0.5, 0.5, 0.1834], ["N", 0.6667, 0.8333, 0.1834], ["N", 0.5, 0.0, 0.1834], ["N", 0.6667, 0.3333, 0.1834], ["N", 0.8333, 0.6667, 0.1834], ["N", 0.8333, 0.1667, 0.1834], ["Ga", 0.0, 0.5, 0.2259], ["Ga", 0.1667, 0.8333, 0.2259], ["Ga", 0.0, 0.0, 0.2259], ["Ga", 0.1667, 0.3333, 0.2259], ["Ga", 0.3333, 0.6667, 0.2259], ["Ga", 0.3333, 0.1667, 0.2259], ["Ga", 0.5, 0.5, 0.2259], ["Ga", 0.6667, 0.8333, 0.2259], ["Ga", 0.5, 0.0, 0.2259], ["Ga", 0.6667, 0.3333, 0.2259], ["Ga", 0.8333, 0.6667, 0.2259], ["Ga", 0.8333, 0.1667, 0.2259], ["N", 0.1667, 0.6667, 0.2399], ["N", 0.3333, 1.0, 0.2399], ["N", 0.1667, 0.1667, 0.2399], ["N", 0.3333, 0.5, 0.2399], ["N", 0.5, 0.8333, 0.2399], ["N", 0.5, 0.3333, 0.2399], ["N", 0.6667, 0.6667, 0.2399], ["N", 0.8333, 1.0, 0.2399], ["N", 0.6667, 0.1667, 0.2399], ["N", 0.8333, 0.5, 0.2399], ["N", 0.0, 0.8333, 0.2399], ["N", 1.0, 0.3333, 0.2399], ["H", 0.3333, 1.0, 0.262], ["H", 0.1667, 0.1667, 0.262], ["H", 0.3333, 0.5, 0.262], ["H", 0.5, 0.8333, 0.262], ["H", 0.6667, 0.6667, 0.262], ["H", 0.6667, 0.1667, 0.262], ["H", 0.8333, 0.5, 0.262], ["H", 0.0, 0.8333, 0.262], ["H", 1.0, 0.3333, 0.262], ["Ti", 0.1277, 0.681, 0.7698], ["Ti", 0.4276, 0.6805, 0.8912], ["Ti", 0.0748, 0.5294, 0.8994], ["O", 0.0662, 0.0262, 0.9613], ["O", 0.8439, 0.0319, 0.9103], ["Ti", 0.372, 0.7001, 0.6846], ["O", 0.3376, 0.8029, 0.7535], ["O", 0.7283, 0.2815, 0.8599], ["Ti", 0.5113, 0.9311, 0.7705], ["O", 0.5487, 0.2512, 0.9025], ["O", 0.5418, 0.0177, 0.6488], ["O", 0.304, 0.0045, 0.6995], ["O", 0.1795, 0.7318, 0.9087], ["O", 0.3004, 0.4602, 0.7679], ["O", 0.1078, 0.232, 0.7956], ["O", 0.4542, 0.8274, 0.9143], ["O", 0.8615, 0.0284, 0.6963], ["O", 0.8361, 0.1579, 0.6489], ["O", 0.3857, 0.2956, 0.8558], ["O", 0.5436, 0.765, 0.7597], ["O", 0.677, 0.5067, 0.8753], ["Zr", 0.8622, 0.1375, 0.7333], ["O", 0.4564, 0.502, 0.9604], ["O", 0.3932, 0.0224, 0.8623], ["O", 0.0826, 0.2222, 0.7406], ["O", 0.992, 0.3438, 0.91], ["O", 0.0225, 0.8511, 0.6943], ["O", 0.1213, 0.7938, 0.7385], ["O", 0.6986, 0.0215, 0.7607], ["O", 0.7102, 0.1574, 0.7082], ["O", 0.6292, 0.0909, 0.9146], ["Ti", 0.4936, 0.3143, 0.6665], ["Ti", 0.2902, 0.9626, 0.7366], ["O", 0.3144, 0.6877, 0.9629], ["Zr", 0.2029, 0.2321, 0.834], ["O", 0.0367, 0.1005, 0.8557], ["Ti", 0.3096, 0.8223, 0.943], ["Ti", 0.5159, 0.8242, 0.8325], ["O", 0.1369, 0.3023, 0.6484], ["Ti", 0.9711, 0.9987, 0.8878], ["O", 0.0385, 0.5241, 0.8611], ["Ti", 0.6779, 0.6813, 0.8787], ["O", 0.2228, 0.0658, 0.7527], ["O", 0.1804, 0.8553, 0.6473], ["Ti", 0.3291, 0.4336, 0.9331], ["O", 0.9145, 0.3075, 0.7581], ["Ti", 0.9344, 0.6981, 0.7217], ["O", 0.6669, 0.8757, 0.9612], ["O", 0.3649, 0.1605, 0.9614], ["O", 0.3248, 0.1555, 0.6509], ["Ti", 0.6542, 0.9299, 0.9263], ["O", 0.0977, 0.1518, 0.913], ["O", 0.9067, 0.9742, 0.762], ["Ti", 0.0927, 0.1075, 0.7662], ["Ti", 0.824, 0.4656, 0.8616], ["Ti", 0.9803, 0.207, 0.9324], ["O", 0.1475, 0.8478, 0.8509], ["Ti", 0.0215, 0.4935, 0.6868], ["O", 0.3412, 0.2837, 0.9183], ["Ti", 0.1763, 0.9765, 0.6698], ["O", 0.7852, 0.719, 0.7164], ["O", 0.489, 0.459, 0.651], ["O", 0.8918, 0.5177, 0.9042], ["O", 0.228, 0.4277, 0.8411], ["O", 0.3355, 0.7194, 0.8613], ["Ti", 0.5868, 0.1116, 0.876], ["Ti", 0.0978, 0.3883, 0.7699], ["Ti", 0.2162, 0.5743, 0.8316], ["O", 0.4826, 0.9904, 0.961], ["O", 0.4843, 0.0712, 0.7505], ["Ti", 0.3597, 0.6167, 0.7485], ["O", 0.4645, 0.9549, 0.8081], ["O", 0.3786, 0.6637, 0.6477], ["O", 0.5528, 0.6967, 0.8551], ["O", 0.8965, 0.5318, 0.7062], ["O", 0.6649, 0.3173, 0.9587], ["Ti", 0.2868, 0.9558, 0.8244], ["O", 0.6707, 0.3852, 0.7669], ["O", 0.9313, 0.6199, 0.7644], ["O", 0.5176, 0.8717, 0.6968], ["O", 0.8516, 0.817, 0.8736], ["O", 0.2461, 0.087, 0.8142], ["O", 0.0951, 0.5158, 0.7987], ["O", 0.1825, 0.8483, 0.9621], ["O", 0.9737, 0.4952, 0.9607], ["Zr", 0.631, 0.2583, 0.7322], ["O", 0.9875, 0.4856, 0.6496], ["Ti", 0.5106, 0.1517, 0.9381], ["O", 0.4717, 0.5246, 0.899], ["Ti", 0.2267, 0.8914, 0.8861], ["O", 0.0182, 0.0113, 0.653], ["O", 0.8102, 0.6211, 0.9594], ["Ti", 0.1992, 0.0779, 0.9343], ["O", 0.1876, 0.8072, 0.7982], ["O", 0.3384, 0.0103, 0.919], ["O", 0.5305, 0.3091, 0.7062], ["O", 0.3735, 0.684, 0.8095], ["O", 0.156, 0.5495, 0.746], ["Ti", 0.6527, 0.0077, 0.6743], ["Ti", 0.9888, 0.19, 0.6692], ["O", 0.3875, 0.5857, 0.7116], ["Zr", 0.8343, 0.8324, 0.6778], ["O", 0.6911, 0.8705, 0.6531], ["Ti", 0.4801, 0.3636, 0.8878], ["O", 0.6343, 0.7694, 0.9074], ["O", 0.8247, 0.7023, 0.6492], ["O", 0.2603, 0.5402, 0.9091], ["O", 0.7266, 0.6782, 0.7841], ["O", 0.1014, 0.9422, 0.9021], ["O", 0.1631, 0.3322, 0.957], ["O", 0.8192, 0.5221, 0.8247], ["O", 0.6037, 0.9733, 0.8606], ["O", 0.9934, 0.3141, 0.6972], ["Ti", 0.8277, 0.4857, 0.9431], ["O", 0.1902, 0.651, 0.6906], ["Ti", 0.7196, 0.8354, 0.7756], ["Ti", 0.7753, 0.5423, 0.7871], ["O", 0.671, 0.8753, 0.81], ["O", 0.634, 0.3137, 0.6488], ["O", 0.8595, 0.1716, 0.9611]]}, "definitions": "The barrier for holes is the channel's valence edge less the insulator's, and that for electrons is the insulator's conduction edge less the channel's. By our own rule, the glass's valence edge passes over one filled level for every 20 anions, which in oxides usually puts it 0.2 to 0.7 eV under the highest, and with nitrogen can put it further. Its conduction edge passes over up to as many empty levels that are spread over fewer than ten atoms.", "run_times": ["r²SCAN and HSE06 on the channel's crystal (4 atoms): 11 s on 16 vCPUs (Intel Xeon).", "melt, quench and vibrations of the glass with PET-MAD, 6 runs (102 atoms): 1,871 to 3,181 s each on 4 vCPUs (AMD EPYC).", "r²SCAN relaxation of the glass in the DFT code, 6 runs (102 atoms): 281 to 571 s each on 16 vCPUs (AMD EPYC, Intel Xeon).", "levels of the glass in the DFT code, once with HSE06 and twice with dielectric-dependent PBE0, 6 runs (102 atoms): 290 to 470 s each on 16 vCPUs (AMD EPYC, Intel Xeon).", "melt and quench of the insulator on the channel with PET-MAD, 10 runs (288 atoms): 805 to 1,889 s each on 16 vCPUs (AMD EPYC, Intel Xeon).", "r²SCAN relaxation of the stack in the DFT code, 10 runs (378 atoms): 375 to 656 s each on 16 vCPUs (AMD EPYC, Intel Xeon)."]}